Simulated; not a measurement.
{"formula": "Mg3Nb6O11", "space_group": "P-3m1", "property": "point defect", "of": {"defect": "O vacancy", "site": ["O", "2d", "1/3", "2/3", 0.8123]}, "method": {"name": "DD-RSH-CAM supercell at one k-point, with the atoms held where r²SCAN left them after a search in PBEsol, and corrected for its size", "program": "VASP 6.6.1, with our DFT code for the band gap and the permittivities, and pydefect 0.10.1 for the correction", "known_error": "Seven anion vacancies' levels were 0.2 eV from measured ones on average."}, "notes": ["Charges from +2 to −2 were calculated, in a supercell of 60 atoms whose images lie 9.6 Å apart. There, at one mean-value k-point, away from Γ, VASP relaxed twelve defect structures with PBEsol, and then, with r²SCAN, the best at each charge that the defect held. A relaxation stops, often at its first step in the second functional, once it is predicted to gain under 4 meV more in the first or 8 meV in the second, and that gain is counted. One that runs out of steps may have up to 50 meV left. The size correction (after Kumagai and Oba) uses a static permittivity of 10.3 to 14.3 by axis. Of three sites it is on the one that is lowest at a charge of 0, by 1.27 and 1.39 eV in PBEsol. Its other charges were started only there, and on another site its levels may differ.", "VASP then ran DD-RSH-CAM on one of the defect's structures and on the perfect cell, with the atoms held. Those are the states that were stable in r²SCAN or might become so, and the hybrid hasn't tested any other charge. The valence-band top is the perfect cell's highest level, moved by r²SCAN's step from its k-point to the true top, and the gap of 1.5 eV is DD-RSH-CAM's by our DFT code. DD-RSH-CAM's share of exact exchange falls from 100% at short range to 15% at long range, which is the inverse of the crystal's electronic permittivity, and is half way between at 0.3 Å. Where a band edge is made of d levels whose shell isn't full, DD-RSH-CAM's gap can be far too wide: by 1 to 3 eV in the monoxides from MnO to NiO (Liu et al., 2020, J. Phys.: Condens. Matter 32, 015502). In our tests it is 0.7 eV too wide in TiO₂, whose shell is empty, and in LiCoO₂, whose cobalt has no moment, it is 6.5 eV where HSE06 gives 4.2."], "structure": {"cell": {"a": 6.049, "c": 7.467}, "sites": [["Mg", "1a", 0, 0, 0], ["Mg", "2d", "1/3", "2/3", 0.0765], ["Nb", "6i", 0.1544, 0.8456, 0.653], ["O", "2d", "1/3", "2/3", 0.8123], ["O", "3f", 0.5, 0, 0.5], ["O", "6i", 0.1559, 0.8441, 0.1733]], "relaxed_in": "r²SCAN", "starting_structure": "a measured one from the Crystallography Open Database"}, "values": {"host_band_gap_eV": 1.53, "stable_charges": [0], "transition_levels": []}, "ground_state": {"method": "r²SCAN", "program": "our DFT code", "energy_above_hull_meV_per_atom": 0, "magnetic_order": "none"}, "notes_on_the_results": {"notes": ["The defect is neutral at every Fermi level, with no level found in the gap. No positive state was found to be stable in the gap. No negative state was found to be stable in the gap.", "Counting from the valence-band top, the study from r²SCAN's energies, in HSE06's gap of 1.2 eV, has no level in the gap.", "At a charge of 0, its nearest Mg (at first 1.97 Å away) moves about 0.15 Å inwards, and its 3 nearest Nb (at first 2.22 Å away) move about 0.05 Å inwards.", "The remaining notes are on the crystal's structure and ground state.", "At its size, the gap in r²SCAN is typically 20 to 40% too narrow, by our tests, and can be under half the real one."]}, "run_times": {"this_property": ["Our DFT code, r²SCAN DFPT permittivity and Born charges with their ground state (20 atoms, 5×5×5 k-mesh, 5×5×5 k-mesh for the density and further k-points of its own for the field's response): 12 s on 16 vCPUs (AMD EPYC).", "Our DFT code, RPA@r²SCAN dielectric matrix at one q-point with its ground state (20 atoms, 9 k-points, 987 empty bands, 150 eV screening cutoff): 23 s on 16 vCPUs (AMD EPYC).", "Our DFT code, DD-RSH-CAM single point (20 atoms, 100 k-points): 52 s on 16 vCPUs (AMD EPYC).", "Our DFT code, DD-RSH-CAM's screened stand-in single point with band energies (20 atoms, 100 k-points, bands at 2 k-points): 99 s on 16 vCPUs (AMD EPYC).", "Our DFT code, r²SCAN single point (20 atoms, 36 k-points): 5 s on 4 vCPUs (Intel Xeon 6975P-C).", "Our DFT code, HSE06 single point with band energies (20 atoms, 100 k-points, bands at 2 k-points): 1.9 min on 16 vCPUs (AMD EPYC).", "Our DFT code, r²SCAN single point with band energies (20 atoms, 100 k-points, bands at 4 k-points): 6 s on 4 vCPUs (AMD EPYC).", "Our DFT code, r²SCAN DFPT Γ-point phonons, permittivity and Born charges with their ground state (20 atoms, 5×5×5 k-mesh, 5×5×5 k-mesh for the density and further k-points of its own for the field's response): 3.2 min on 4 vCPUs (Intel Xeon Platinum 8488C).", "pydefect, finite-size charge corrections, 8 runs: 2 s each on 4 vCPUs (AMD EPYC), summing to 16 s.", "Its runs, timed or not, include those on the perfect crystal, and the semilocal search for the defect's structures."]}}